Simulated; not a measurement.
{"formula": "Mg3NpO6", "space_group": "R-3", "property": "relaxed structure and formation energy", "method": {"name": "r²SCAN", "program": "dft", "known_error": "On compounds of Pa to Cm in our tests, with or without rVV10, it missed over 50 measured formation enthalpies by 0.07 to 0.08 eV per atom and 147 volumes by 2.2% on average."}, "notes": ["A learned potential took the relaxation's first steps, and DFT finished it. No distortion of lower symmetry was looked for, except any that an order of spins or orbitals brings, so the crystal may be unstable against one.", "The values with spin–orbit coupling rest on a further run, with no atom moved and the spins started along c. All the others leave it out. With Pa to Cm we haven't tested the coupling's effect on the formation energy against measurement, and it can differ much between functionals and between programs.", "The hull is built from a list of measured and predicted phases of these elements, in the same method. Most of those were relaxed by a learned potential and then loosely by DFT, which in a few left the potential's cell as it was.", "In our tests the cohesive energies of Th to Cm missed by up to 1 eV per atom.", "A label such as Np1 counts that element's sites, in the structure's order.", "The formation energy is relative to hcp Mg, α-Np and O₂ molecules.", "Our list of phases has no other structure of this formula, so none was compared.", "A partly filled 5f shell has several states in r²SCAN, and a calculation can end in one that is up to 0.1 eV per atom above the lowest, with another gap and another ranking of the magnetic orders.", "The moments on neptunium are the spins alone, without the orbital moment, which opposes the spin and is usually as large or larger. The real moments on neptunium, and their order, may be quite different, or they may vanish.", "Neptunium has no stable isotope, so this crystal is radioactive.", "With spin–orbit coupling a gap in r²SCAN is usually too narrow, so it needn't be nearer the real one than the gap without.", "r²SCAN can choose the wrong magnetic order, or give one to a crystal that really has none."], "caution": "Some of these results are doubtful; see the notes after them.", "values": {"formation_energy_eV_per_atom": -2.966, "energy_above_hull_meV_per_atom": 43, "cohesive_energy_eV_per_atom": 5.62, "band_gap_eV": 2.23, "gap_is_direct": false, "least_direct_gap_eV": 2.28, "density_g_per_cm3": 5.67, "volume_Å3_per_atom": 11.9, "magnetic_order": "ferrimagnetic", "kind_of_order_is_decided_in_this_method": false, "net_moment_μB_per_formula_unit": 0.0, "formation_energy_with_spin_orbit_eV_per_atom": -2.999, "band_gap_with_spin_orbit_eV": 1.85, "dimensions_of_bonding": 3, "is_polar": false, "nearest_neighbours_Å": {"Mg–O": 2.02, "Np–O": 2.05}, "neighbours": {"Mg": "6 O at 2.02 to 2.27 Å", "Np1": "6 O at 2.05 Å [NpO₆ octahedron, angles 84 to 96°]", "Np2": "6 O at 2.06 Å [NpO₆ octahedron, angles 85 to 95°]", "O1": "3 Mg (1 at 2.05, 1 at 2.13 and 1 at 2.22 Å) and 1 Np at 2.05 Å", "O2": "3 Mg (1 at 2.02, 1 at 2.20 and 1 at 2.27 Å) and 1 Np at 2.06 Å"}, "shortest_distances_of_other_pairs_Å": {"Mg–Np": 3.13, "Mg–Mg": 3.22}, "lowest_mixture_of_other_formulas": [{"formula": "MgNpO4", "space_group": "Cmmm", "share_of_atoms": 0.6, "formation_energy_eV_per_atom": -3.034, "structure_is_by_analogy": true}, {"formula": "MgO", "space_group": "Fm-3m", "share_of_atoms": 0.4, "formation_energy_eV_per_atom": -2.973, "structure_is_from": "the Materials Project"}], "energy_above_that_mixture_meV_per_atom": 43}, "structure": {"cell": {"a": 8.842, "c": 10.541}, "sites": [["Mg", "18f", 0.04, 0.2665, 0.2112], ["Np", "3a", 0, 0, 0], ["Np", "3b", 0, 0, 0.5], ["O", "18f", 0.0222, 0.1892, 0.8762], ["O", "18f", 0.0249, 0.2098, 0.3983]], "relaxed_in": "r²SCAN", "before_relaxation": {"source": "a calculated one from the Alexandria database", "space_group": "R-3", "cell": {"a": 8.929, "c": 10.645}, "sites": [["Mg", "18f", 0.0403, 0.2667, 0.2112], ["Np", "3a", 0, 0, 0], ["Np", "3b", 0, 0, 0.5], ["O", "18f", 0.0218, 0.1892, 0.877], ["O", "18f", 0.0263, 0.2091, 0.3981]]}}, "notes_on_the_results": {"notes": ["The lowest orders that were compared lie within 1 meV per magnetic atom of each other, so in this method the crystal would order only below about 10 K, if at all, unless other pairs of spins couple more strongly.", "Through its 6 O, Mg shares edges with 4 Mg and 2 Np, and corners with 4 Mg (Mg–O–Mg 123 to 124°) and 2 Np. Through its 6 O, each Np shares edges with 6 Mg, and corners with 6 Mg.", "The magnetic order is undecided, since the lowest states are too close to rank with confidence. Its opposed Np moments are equal, as in an antiferromagnet, and it counts as ferrimagnetic only because no symmetry relates their sites.", "The band gap runs from the top of the valence bands at the zone-boundary point k = (0.5, 0.5, 0) in the spin of the negative moments to the bottom of the conduction bands at the zone-boundary point k = (0, 1, 0.5) in the other. The least direct gap within one spin lies at the zone-boundary point k = (0.5, 0.5, 0). r²SCAN puts the filled 5f levels of neptunium too high and the empty ones too low, so the real gap may be much wider than r²SCAN's, as it was by 1.5 to 2 eV in our tests of three dioxides. Here k is in the reciprocal axes of the conventional cell."]}, "run_times": {"relaxation_and_ground_state": ["The learned potential PET-OMat, first guess at the structure, which DFT may not use (20 atoms): 11 s on 4 vCPUs (Intel Xeon).", "r²SCAN single point, 5 runs (20 atoms): from 19 s (54 k-points, light settings) to 51 s (54 k-points, spin-polarised) on 4 vCPUs (Intel Xeon), summing to 3.0 min.", "r²SCAN single point, 15 runs (spin-polarised): from 15 s (20 atoms, 54 k-points, light settings) to 2.3 min (40 atoms, 32 k-points, light settings) on 16 vCPUs, summing to 14 min.", "r²SCAN single point (80 atoms, 16 k-points, spin-polarised, light settings): 6.5 min on 32 vCPUs (Intel Xeon).", "r²SCAN relaxation (20 atoms, 54 k-points, spin-polarised, 6 steps): 45 s on 16 vCPUs (Intel Xeon).", "r²SCAN single point with band energies, 2 runs (20 atoms, 6×6×6 k-mesh, spin-polarised): 40 s (bands at 47 k-points) and 64 s (bands at 63 k-points) on 16 vCPUs (Intel Xeon).", "r²SCAN single point with band energies (20 atoms, 32 k-points, bands at 13 k-points, spin-polarised): 52 s on 4 vCPUs (Intel Xeon).", "r²SCAN+SOC single point with band energies, 2 runs (20 atoms, 32 k-points): 49 s (bands at 13 k-points) and 7.7 min (with a search for the band edges over many further k-points) on 16 vCPUs (Intel Xeon).", "Together these used 11 vCPU-hours."]}}